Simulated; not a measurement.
{"material": "amorphous Hf₀.₅Sr₀.₅O₁.₂₉N₀.₁₄ on GaN", "family": "amorphous insulators on GaN and silicon carbide", "design": {"channel": "GaN", "host": "Hf", "guest": "Sr", "share": 0.5, "nitrogen": 0.1}, "what": "band alignment of amorphous Hf₀.₅Sr₀.₅O₁.₂₉N₀.₁₄ on GaN(0001)", "method": "The line-up is the mean of 10 stacks in r²SCAN, and the insulator's edges are the median of 6 vibrating cells in dielectric-dependent PBE0. All were quenched with the learned potential PET-MAD. The channel's edges are HSE06's, with spin–orbit coupling. The code is our DFT code, but for the channel's lattice and spin–orbit shift and the permittivity, which are VASP's. The interfaces are abrupt, with no interlayer. A stack has a gap if r²SCAN gives it over 0.3 eV at its one k-point. The others are averaged in, and the barriers are unsound if they are the majority. The optical permittivity is from r²SCAN in VASP.", "check_against_measurements": {"summary": "Barriers for holes were compared with 18 photoemission values from three groups, mostly of simple oxides on GaN. A change of insulator within one group's values was 0.63 eV off, against 1.03 eV for predicting no change, but among the metal oxides alone it was hardly better than predicting no change. Barriers for electrons failed the same check (1.6 eV off, no better than no change), and oxynitrides, the interface's own dipole and the other properties are unchecked.", "properties": {"barrier for holes": {"bar": "missed, with an error in a change of 0.63 eV, where 0.5 was allowed and predicting no change gives 1.03", "least_change_taken_as_resolved": "0.65 eV"}}, "failed": {"barrier for electrons": "an error in a change of 1.63 eV, against a bar of 0.50 and 1.60 for predicting no change"}}, "known_limit": "Against 12 measured cases on GaN and SiC, ten of this method's conduction edges were within about 0.8 eV, as often high as low. MgO's was about 3 eV too low, and that of an oxide of Al and Ti 1.5 eV too high. So a change in the barrier for electrons between insulators was no better than predicting none.", "caveats": ["By our own rule, a cell is partly crystallised if its cations' strongest Bragg peak is over half a perfect crystal's. Glassy ones have 0.15 to 0.4 of it, and some lie between.", "The hybrid's gaps of these glasses can miss those of real films by about 2 eV either way. Silica's is 9.9 eV against a measured 8.9 (Afanas'ev and Stesmans, 2000), and MgO's barriers on GaN are 2.3 eV for holes and 0.1 for electrons, against a measured 1.2 and 2.8 (Supardan and colleagues, 2019)."], "against_photoemission": "This very pair wasn't compared. In the check's HfO₂ on GaN, the barrier for holes is 0.31 eV above the median of 2 series of measurements (whose values span 1.3 eV). Nitrogen moves the valence edge, and this design may miss by another amount.", "percent_of_stacks_with_a_gap": 60.0, "channel_gap_ev": 3.154, "values": {"electron_barrier_ev": 1.959, "hole_barrier_ev": -0.39, "insulator_gap_ev": 4.723, "density_g_cm3": 6.422, "optical_permittivity": 3.616}, "standard_errors_of_sampling": {"electron_barrier_ev": 0.146, "hole_barrier_ev": 0.162, "insulator_gap_ev": 0.121, "density_g_cm3": 0.066, "optical_permittivity": 0.045}, "partly_crystallised_but_counted_with_the_rest": {"stacks": "0 of 10", "cells_of_the_glass": "0 of 6"}, "definitions": "The barrier for holes is the channel's valence edge less the insulator's, and that for electrons is the insulator's conduction edge less the channel's. By our own rule, the glass's valence edge passes over one filled level for every 20 anions, which in oxides usually puts it 0.2 to 0.7 eV under the highest, and with nitrogen can put it further. Its conduction edge passes over up to as many empty levels that are spread over fewer than ten atoms.", "run_times": ["r²SCAN and HSE06 on the channel's crystal in our DFT code (4 atoms): 11 s on 16 vCPUs (Intel Xeon).", "melt, quench and vibrations of the glass with PET-MAD, 6 runs (102 atoms): 2,044 to 2,172 s each on 4 vCPUs (AMD EPYC).", "r²SCAN relaxation of the glass in our DFT code, 6 runs (102 atoms): 205 to 390 s each on 16 vCPUs (AMD EPYC, Intel Xeon).", "levels of the glass in our DFT code, once with HSE06 and twice with dielectric-dependent PBE0, 6 runs (102 atoms): 421 to 715 s each on 16 vCPUs (AMD EPYC).", "melt and quench of the insulator on the channel with PET-MAD, 10 runs (283 atoms): 630 to 1,562 s each on 16 vCPUs (AMD EPYC).", "r²SCAN relaxation of the stack in our DFT code, 10 runs (373 atoms): 557 to 1,647 s each on 16 vCPUs (Intel Xeon)."]}